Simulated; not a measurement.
{"formula": "Zr6O2N", "space_group": "Pnnm", "property": "relaxed structure and formation energy", "method": {"name": "r²SCAN", "program": "dft", "known_error": "On compounds other than oxides and halides in our tests, it missed measured formation enthalpies by 0.06 eV per atom and volumes by 1.6% on average. Its competing phases and elements may have used any of our builds. Put on one zero, their energies agreed within 0.13 meV per atom in nine of ten, but about one magnetic run in fifty ended in another state."}, "notes": ["A learned potential took the relaxation's first steps, and DFT finished it. No distortion of lower symmetry was looked for, except any that an order of spins or orbitals brings, so the crystal may be unstable against one.", "The hull is built from a list of measured and predicted phases of these elements, in the same method. Most of those were relaxed by a learned potential and then loosely by DFT, which in a few left the potential's cell as it was.", "In our tests the cohesive energies of 22 transition metals missed by 0.4 eV per atom on average, and a compound carries its elements' errors in proportion.", "The states at the Fermi level are averaged over about 0.1 eV.", "A label such as Zr1 counts that element's sites, in the structure's order.", "The formation energy is relative to ω-Zr (lower in r²SCAN than its usual form), O₂ molecules and N₂ molecules.", "Our list of phases has no other structure of this formula, so none was compared."], "structure": {"cell": {"a": 5.187, "b": 5.664, "c": 9.808}, "sites": [["Zr", "4g", 0.2556, 0.1751, 0], ["Zr", "8h", 0.2484, 0.6602, 0.168], ["O", "4e", 0, 0, 0.161], ["N", "2c", 0, 0.5, 0]], "relaxed_in": "r²SCAN", "before_relaxation": {"source": "a calculated one from the Alexandria database", "space_group": "Pnnm", "cell": {"a": 5.212, "b": 5.698, "c": 9.862}, "sites": [["Zr", "4g", 0.2553, 0.1753, 0], ["Zr", "8h", 0.2479, 0.6603, 0.1675], ["O", "4e", 0, 0, 0.1625], ["N", "2c", 0, 0.5, 0]]}}, "values": {"formation_energy_eV_per_atom": -1.763, "energy_above_hull_meV_per_atom": 20, "cohesive_energy_eV_per_atom": 6.72, "band_gap_eV": 0.0, "states_at_fermi_level_per_eV_per_atom": 0.5, "unenhanced_sommerfeld_coefficient_mJ_per_K2_per_mol_of_atoms": 1.18, "density_g_per_cm3": 6.84, "volume_Å3_per_atom": 16.01, "magnetic_order": "none", "dimensions_of_bonding": 3, "is_polar": false, "nearest_neighbours_Å": {"Zr–N": 2.27, "Zr–O": 2.29}, "neighbours": {"Zr1": "1 N at 2.27 Å, 2 O at 2.29 Å and 12 Zr at 3.19 to 3.35 Å", "Zr2": "1 N at 2.28 Å, 2 O at 2.31 and 2.32 Å and 12 Zr at 3.15 to 3.35 Å", "O": "6 Zr (2 at 2.29, 2 at 2.31 and 2 at 2.32 Å) [OZr₆ octahedron, angles 87 to 93°]", "N": "6 Zr (2 at 2.27 and 4 at 2.28 Å) [NZr₆ octahedron]"}, "lowest_mixture_of_other_formulas": [{"formula": "Zr2O", "space_group": "P-31m", "share_of_atoms": 0.667, "formation_energy_eV_per_atom": -1.985, "structure_is_from": "OQMD"}, {"formula": "Zr2N", "space_group": "P4_2/mnm", "share_of_atoms": 0.333, "formation_energy_eV_per_atom": -1.38, "structure_is_from": "the Materials Project"}], "energy_above_that_mixture_meV_per_atom": 20}, "notes_on_the_results": {"notes": ["Through its 2 O and 1 N, Zr1 shares edges with 3 Zr, and corners with 9 Zr (Zr–N/O–Zr 90 to 180°). Through its 2 O and 1 N, Zr2 shares an edge with 1 Zr, and corners with 13 Zr (Zr–N/O–Zr 87 to 180°).", "The relaxed crystal is itself among the listed phases, one from Alexandria.", "No lower state came from starting with parallel or opposed spins."]}, "run_times": {"relaxation_and_ground_state": ["The learned potential PET-MAD, first guess at the structure, which DFT may not use (18 atoms): 14 s on 4 vCPUs (Intel Xeon).", "r²SCAN single point, 12 runs (18 atoms): from 14 s (120 k-points, light settings) to 1.8 min (120 k-points, spin-polarised, light settings) on 4 vCPUs, summing to 8.8 min.", "r²SCAN relaxation (18 atoms, 144 k-points, 6 steps): 16 s on 16 vCPUs (AMD EPYC).", "r²SCAN single point with band energies (18 atoms, 150 k-points, bands at 165 k-points): 3 s on one H100 GPU.", "Together these used 40 vCPU-minutes and 3 s of an H100."]}}